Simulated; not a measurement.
{"material": "amorphous Ge₃₇Sb₁₉Se₄₄", "nominal_atomic_percent": {"Ge": 37.0, "Sb": 19.0, "Se": 44.0}, "how_its_cells_were_made": "A learned potential (a NEP) cooled 6 melts of about 100 atoms (starting temperature 1200 K) at 0.7 K/ps, under 0.3 GPa, and another, PET-MAD, annealed them. VASP, in r²SCAN+rVV10 without spin, then relaxed each glass's atoms and volume at 0 K. The melts were cooled under a load, which was chosen to bring six trial glasses near their measured densities. So fast a quench leaves more disorder than a real glass has, and the composition may really crystallise or unmix.", "cell": "Number 5 of 6. One cell's values scatter about the glass's.", "atoms_in_the_cell": {"Ge": 36, "Sb": 18, "Se": 43}, "structure": {"method": "A learned potential's quench, last relaxed in r²SCAN+rVV10 by our DFT code.", "cubic_cell_side_angstrom": 13.975, "positions_angstrom": {"Ge": [[0.21, 10.87, 9.16], [3.64, 10.36, 6.0], [3.19, 9.09, 10.83], [7.27, 1.43, 13.7], [6.64, 11.56, 0.39], [0.25, 12.05, 1.08], [0.25, 0.98, 10.65], [2.44, 8.54, 3.62], [13.02, 8.31, 6.02], [12.49, 12.54, 9.68], [5.16, 9.43, 9.34], [4.61, 6.03, 4.0], [6.28, 8.22, 1.93], [7.6, 4.03, 4.12], [12.88, 1.86, 1.89], [11.29, 3.87, 8.88], [9.36, 12.13, 5.71], [0.03, 8.06, 13.81], [6.01, 10.81, 4.35], [12.39, 13.67, 11.96], [10.27, 1.75, 5.51], [8.71, 9.72, 13.6], [6.13, 13.84, 1.22], [12.96, 9.84, 12.4], [8.68, 1.91, 3.62], [11.06, 9.24, 4.67], [2.4, 11.39, 10.2], [12.94, 8.68, 2.88], [5.76, 7.68, 12.08], [8.93, 5.77, 13.06], [9.79, 3.88, 6.79], [0.66, 9.83, 7.01], [11.02, 3.11, 11.32], [12.37, 6.25, 7.22], [9.1, 2.29, 1.21], [7.01, 0.13, 3.47]], "Sb": [[1.95, 6.77, 10.19], [13.55, 4.18, 12.98], [2.9, 13.73, 3.51], [3.16, 0.45, 8.2], [8.51, 7.52, 9.61], [4.62, 2.93, 11.0], [7.89, 13.78, 11.65], [10.13, 9.4, 8.04], [4.26, 2.93, 5.89], [7.0, 1.87, 9.75], [6.03, 7.36, 7.94], [10.83, 11.41, 13.04], [12.97, 1.8, 5.34], [4.78, 5.94, 10.21], [2.81, 0.02, 11.02], [10.14, 4.7, 1.24], [7.16, 9.78, 11.07], [1.79, 6.17, 13.03]], "Se": [[8.07, 10.42, 6.8], [7.42, 4.32, 6.5], [6.7, 6.25, 13.76], [10.35, 0.82, 10.82], [2.6, 8.41, 7.11], [13.34, 0.47, 8.39], [1.45, 11.43, 5.44], [3.4, 5.38, 5.92], [11.09, 1.17, 0.44], [5.78, 0.5, 7.97], [11.85, 11.42, 1.43], [3.22, 6.69, 2.21], [5.18, 13.39, 4.9], [5.0, 10.57, 2.05], [2.92, 3.01, 8.2], [11.63, 11.51, 5.46], [6.17, 7.76, 4.5], [13.31, 4.04, 7.4], [0.74, 2.35, 0.47], [13.48, 0.07, 3.3], [2.24, 2.08, 4.46], [5.45, 3.97, 3.1], [3.9, 8.82, 13.1], [12.35, 7.07, 1.2], [0.69, 3.38, 10.79], [10.27, 11.56, 9.49], [8.64, 5.87, 3.0], [5.54, 3.03, 13.39], [11.58, 6.2, 9.46], [9.17, 0.16, 6.95], [13.33, 8.9, 10.23], [3.85, 0.55, 1.25], [8.71, 8.89, 1.84], [0.37, 7.17, 4.32], [10.54, 5.92, 5.74], [8.43, 12.17, 3.47], [12.4, 3.58, 3.44], [5.54, 11.95, 12.25], [0.66, 11.55, 12.62], [4.22, 11.41, 8.31], [8.77, 4.19, 11.25], [9.97, 7.82, 12.38], [1.03, 9.53, 1.62]]}}, "density": {"method": "The volume that VASP's r²SCAN+rVV10 gave after the learned potential's quench.", "known_error": "It was about 4% under the measured density in 32 chalcogenide glasses and films.", "g_per_cm3": 4.99}, "thermal_conductivity": {"method": "Calculated by the harmonic theory of Allen and Feldman, in r²SCAN+rVV10 without spin, by our plane-wave PAW DFT code. That relaxed the cell's atoms again at its volume, to 0.003 eV/Å, and found its force constants by perturbation theory, at 300 eV and Γ. They were interpolated to 4×4×4 wavevectors. The long-ranged forces of the Born charges are left out in this cell, where the filled and empty levels at that k-point, which may be a defect's, lie within 0.5 eV, and the levels there are smeared by 0.05 eV. A mode's diffusivity sums its couplings to the others by the heat flux, and we gave that sum's delta function a Gaussian's standard deviation of 0.4 meV, which is four spacings of the lower half of the modes. The modes have Bose–Einstein statistics, and the structure is frozen at every temperature. Anharmonicity, the long free paths of sound waves, any electrons' heat and a film's interfaces are left out.", "known_error": "It usually reads low, and it failed its check on changes. For about 35 chalcogenide glasses and films at room temperature, it gave a median of about 0.75 of the measured value, and 0.6 to 1.15 for eight in ten. Most bulk selenides read about 0.7, as did Ge₂Sb₂Te₅, the best-measured film, while one laboratory's films and two Te-rich glasses mostly read high. It followed the changes among bulk Ge–Ga–Se glasses, but among like tellurides it did worse than assuming none. Other temperatures are unchecked, and many such glasses soften or crystallise below 600 K.", "at_300_k_w_per_m_k": 0.174, "along_x_y_and_z_at_300_k_w_per_m_k": [0.156, 0.191, 0.174], "by_temperature_w_per_m_k": {"100 K": 0.157, "150 K": 0.167, "200 K": 0.171, "250 K": 0.173, "300 K": 0.174, "400 K": 0.175, "500 K": 0.175, "600 K": 0.176}}, "run_times": ["r²SCAN+rVV10 relaxation, perturbation theory and Allen–Feldman sums in our DFT code (97 atoms): 871 s on 16 vCPUs (AMD EPYC)."]}